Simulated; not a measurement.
{"formula": "C12H8Cl6O2", "space_group": "P-1", "property": "band gap", "method": {"name": "HSE06, without phonons or spin–orbit coupling, but for the values that name the coupling", "program": "dft", "known_error": "In our tests on crystals of molecules or rare-gas atoms, HSE06's gap was 2 to 4.6 eV narrower than our G₀W₀'s and 3.8 narrower than one measured band gap, though 0.3 above one edge of absorption."}, "notes": ["Coordinates of k are in the reciprocal axes of the conventional cell."], "values": {"band_gap_eV": 4.44, "gap_type": "indirect", "valence_top_at": "zone-boundary point k = (0.5, 0, 0.5)", "conduction_bottom_at": "zone-boundary point k = (0.5, 0.5, 0.5)", "least_direct_gap_eV": 4.47, "least_direct_gap_at": "zone-boundary point k = (0.5, 0.5, 0.5)", "band_gap_with_spin_orbit_eV": 4.44}, "structure": {"cell": {"a": 7.881, "b": 8.202, "c": 11.362, "alpha": 89.74, "beta": 85.89, "gamma": 76.08}, "sites": [["C", "2i", 0.0265, 0.3206, 0.3027], ["C", "2i", 0.0892, 0.1418, 0.2561], ["C", "2i", 0.1337, 0.4091, 0.2519], ["C", "2i", 0.1543, 0.1763, 0.1279], ["C", "2i", 0.2666, 0.0635, 0.3114], ["C", "2i", 0.268, 0.0971, 0.4402], ["C", "2i", 0.2709, 0.2888, 0.1723], ["C", "2i", 0.3339, 0.274, 0.7808], ["C", "2i", 0.3757, 0.1957, 0.4612], ["C", "2i", 0.3936, 0.1648, 0.2513], ["C", "2i", 0.4146, 0.2506, 0.5772], ["C", "2i", 0.4682, 0.2449, 0.3515], ["H", "2i", 0.1917, 0.0454, 0.5071], ["H", "2i", 0.2428, 0.2297, 0.8418], ["H", "2i", 0.3039, 0.9293, 0.2897], ["H", "2i", 0.3005, 0.4109, 0.7788], ["H", "2i", 0.3904, 0.8051, 0.6473], ["H", "2i", 0.4482, 0.3814, 0.3454], ["H", "2i", 0.4678, 0.23, 0.8064], ["H", "2i", 0.4966, 0.0845, 0.1941], ["O", "2i", 0.3149, 0.2067, 0.667], ["O", "2i", 0.4744, 0.6723, 0.4097], ["Cl", "2i", 0.0141, 0.7162, 0.959], ["Cl", "2i", 0.0646, 0.9814, 0.7309], ["Cl", "2i", 0.1357, 0.6212, 0.5895], ["Cl", "2i", 0.1309, 0.6129, 0.2739], ["Cl", "2i", 0.2736, 0.9927, 0.0502], ["Cl", "2i", 0.3823, 0.3831, 0.0624]], "relaxed_in": "r²SCAN+rVV10", "starting_structure": "a measured one from the Crystallography Open Database"}, "ground_state": {"method": "r²SCAN+rVV10", "program": "dft", "energy_above_hull_meV_per_atom": 270, "band_gap_eV": 3.49, "magnetic_order": "none"}, "notes_on_the_results": {"notes": ["Spin–orbit coupling doesn't change the gap in r²SCAN on this structure, and so is taken not to change HSE06's."]}, "run_times": {"this_property": ["HSE06 single point with band energies (56 atoms, 8 k-points, bands at 4 k-points): 25 s on 32 vCPUs (Intel Xeon).", "r²SCAN single point, 2 runs (56 atoms): 6 s (12 k-points) and 43 s (60 k-points) on 16 vCPUs (Intel Xeon).", "r²SCAN single point with band energies, 3 runs (56 atoms, 12 k-points): from 8 s (bands at 15 k-points) to 28 s (bands at 38 k-points) on 16 vCPUs, summing to 52 s.", "r²SCAN+SOC single point with band energies (56 atoms, 12 k-points, with a search for the band edges over many further k-points): 42 s on 16 vCPUs (Intel Xeon).", "Together these used 51 vCPU-minutes.", "Of these, the runs added for a study of the band edges with spin–orbit coupling (methods run: r²SCAN, r²SCAN+SOC) used 38 vCPU-minutes.", "A calculation may also rest on runs that weren't added for it."]}}